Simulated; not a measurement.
{"material": "amorphous Hf₉₃Al₇ oxynitride with 31% N", "nominal_atomic_percent": {"Al": 2.59, "Hf": 34.43, "N": 19.52, "O": 43.46}, "how_its_cells_were_made": "The learned potential PET-MAD-S 1.6 cooled 6 melts of about 99 atoms (starting temperature 4200 to 4500 K) at 93 to 99 K/ps, with its pressure corrected to DFT's, to 45% of their starting temperature, and then to 300 K in a few ps. VASP, in r²SCAN+rVV10 without spin, then relaxed each glass's atoms and volume at 0 K. Springs kept the hot anions from pairing. So fast a quench leaves more disorder than a real glass has, and the composition may really crystallise or unmix.", "cell": "Number 1 of 6. One cell's values scatter about the glass's.", "atoms_in_the_cell": {"Al": 3, "Hf": 33, "N": 19, "O": 42}, "structure": {"method": "A learned potential's quench, last relaxed in r²SCAN+rVV10 by our DFT code.", "cubic_cell_side_angstrom": 10.687, "positions_angstrom": {"Al": [[6.46, 2.95, 1.34], [4.48, 3.5, 8.79], [3.24, 2.63, 0.66]], "Hf": [[9.86, 2.84, 0.19], [4.81, 0.88, 2.87], [8.33, 2.05, 3.88], [10.37, 6.14, 8.51], [6.51, 3.88, 5.85], [9.41, 6.8, 5.63], [9.63, 2.62, 7.12], [0.91, 2.23, 3.51], [7.76, 4.63, 9.34], [3.76, 6.84, 5.09], [7.16, 0.1, 0.5], [3.84, 3.97, 3.32], [9.75, 0.01, 9.15], [1.27, 8.53, 6.69], [1.18, 8.48, 10.41], [5.62, 5.67, 0.61], [7.21, 0.3, 7.14], [6.68, 5.98, 3.64], [4.04, 8.45, 1.04], [2.33, 9.91, 3.9], [3.72, 6.62, 8.32], [4.69, 9.89, 8.98], [9.93, 10.16, 1.94], [10.21, 0.02, 5.3], [1.62, 2.86, 8.71], [1.1, 6.92, 2.9], [3.9, 1.67, 6.11], [7.27, 9.2, 4.11], [8.79, 7.43, 0.88], [9.46, 4.71, 2.82], [2.06, 5.41, 0.24], [1.32, 4.88, 5.76], [6.69, 7.27, 7.03]], "N": [[3.1, 9.05, 9.83], [7.46, 10.66, 9.13], [9.97, 2.75, 2.4], [9.27, 0.5, 7.11], [7.85, 3.3, 0.25], [0.53, 6.62, 6.66], [10.43, 8.18, 2.02], [8.71, 10.6, 3.83], [8.04, 9.22, 1.28], [10.47, 1.9, 9.01], [9.77, 4.61, 9.71], [0.5, 3.99, 7.36], [0.69, 0.26, 3.3], [10.56, 5.56, 4.29], [2.27, 7.31, 1.22], [2.15, 7.99, 4.39], [7.77, 4.04, 3.97], [8.58, 6.68, 7.63], [10.19, 2.19, 5.11]], "O": [[2.72, 5.59, 3.72], [5.68, 4.16, 9.87], [6.95, 1.54, 2.33], [0.46, 5.32, 1.58], [0.4, 10.24, 0.17], [7.23, 6.38, 10.32], [1.66, 6.64, 9.27], [7.22, 1.88, 5.68], [1.51, 3.22, 0.14], [4.98, 3.12, 7.11], [5.03, 0.39, 7.28], [5.8, 4.37, 2.22], [5.86, 9.94, 3.01], [5.36, 7.07, 2.1], [3.57, 2.19, 9.61], [10.09, 8.69, 5.58], [7.86, 3.63, 7.49], [5.39, 9.82, 0.17], [5.65, 7.57, 4.96], [9.09, 0.86, 0.46], [2.83, 2.22, 2.41], [8.05, 5.9, 2.01], [7.37, 5.78, 5.65], [4.94, 2.0, 1.1], [3.06, 4.59, 8.97], [2.37, 3.2, 4.76], [0.47, 9.25, 8.4], [3.84, 0.28, 4.63], [5.07, 5.05, 4.64], [3.08, 5.55, 6.48], [1.5, 10.34, 5.78], [5.48, 5.76, 7.57], [3.56, 4.42, 1.19], [4.21, 6.61, 10.33], [3.41, 10.04, 2.16], [4.97, 2.48, 4.29], [3.24, 8.01, 6.87], [2.38, 1.77, 7.26], [7.19, 9.25, 6.18], [10.0, 7.54, 10.0], [8.16, 7.46, 3.97], [5.4, 8.19, 8.34]]}}, "density": {"method": "The volume that VASP's r²SCAN+rVV10 gave after the learned potential's quench.", "known_error": "It was 4% from the measured density (root mean square) in 45 oxide glasses and dense films.", "g_per_cm3": 9.4}, "thermal_conductivity": {"method": "Calculated by the harmonic theory of Allen and Feldman, in r²SCAN+rVV10 without spin, by our plane-wave PAW DFT code. That relaxed the cell's atoms again at its volume, to 0.003 eV/Å, and found its force constants by perturbation theory, at 500 eV and Γ. They were interpolated to 4×4×4 wavevectors, with the long-ranged forces of the Born charges. A mode's diffusivity sums its couplings to the others by the heat flux, and we gave that sum's delta function a Gaussian's standard deviation of 1.2 meV, which is four spacings of the lower half of the modes. The modes have Bose–Einstein statistics, and the structure is frozen at every temperature. Anharmonicity, the long free paths of sound waves, any electrons' heat and a film's interfaces are left out.", "known_error": "It usually reads low, and it failed its check on films. For about 55 bulk oxide glasses at room temperature, it gave a median 0.8 of the measured value, and 0.65 to 1.1 for eight in ten. About a quarter of those were measured as diffusivities, which we multiplied by our own heat capacities. For 19 oxide and nitride films the median was 0.8 too, but that range was 0.5 to 1.6, and it predicted the changes between one laboratory's films no better than assuming none. In–Zn and In–Ga–Zn oxides read 0.45 to 0.75, and no oxide of Hf or Zr could be checked. Other temperatures are nearly unchecked, and the cold values can be much lower still, as Si₃N₄'s was at 100 K.", "at_300_k_w_per_m_k": 0.808, "along_x_y_and_z_at_300_k_w_per_m_k": [0.81, 0.773, 0.84], "by_temperature_w_per_m_k": {"100 K": 0.4, "150 K": 0.544, "200 K": 0.658, "250 K": 0.744, "300 K": 0.808, "400 K": 0.888, "500 K": 0.934, "600 K": 0.962}}, "dielectric_response": {"method": "Perturbation theory in r²SCAN+rVV10 by our DFT code, on a shifted 2×2×2 mesh, with the ions' part from the harmonic modes at Γ. One soft mode can dominate that part in a cell.", "known_error": "These weren't themselves checked against measurements. In 356 oxide cells both constants were a median 2% above those of a method in VASP, whose static constant erred by about 25% against measured oxides. That one was 1.6 to 1.8 times too high for five of nine films with much La or Zr, and only 0.4 to 0.6 of the four highest measured constants, those of Nb₂O₅, SrTa₂O₆, LaLuO₃ and a bismuth borate.", "electronic_dielectric_constant": 5.24, "static_dielectric_constant": 21.4, "mean_born_charges_e": {"Al": 3.07, "Hf": 4.84, "N": -3.18, "O": -2.58}}, "run_times": ["r²SCAN+rVV10 relaxation, perturbation theory with a field and Allen–Feldman sums in our DFT code (97 atoms): 748 s on 16 vCPUs (AMD EPYC)."]}